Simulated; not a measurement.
{"formula": "KTl2MoCl6", "space_group": "R-3m", "property": "magnetic ground state among collinear orders", "method": {"name": "r²SCAN+U+rVV10 (U = 2.7 eV on Mo)", "program": "dft", "known_error": "On oxides and halides with a U in our tests, it told rightly whether a magnet has a net moment or is an antiferromagnet in 158 of 184, missed measured ordered moments by 0.3 μB on average, and gave an order to 10 of 11 that really have none. Its competing phases and elements may have used any of our builds. Put on one zero, their energies agreed within 0.13 meV per atom in nine of ten, but about one magnetic run in fifty ended in another state."}, "notes": ["The moments are spins alone, and a site's is that within a sphere whose radius is about 0.4 of its atom's shortest bond. That holds only a third to three quarters of a 4d or 5d ion's spin.", "A label such as Mo1 counts that element's sites, in the structure's order.", "The values with spin–orbit coupling rest on a further run, with no atom moved and the spins started along c. All the others leave it out.", "The nearest spins form triangles, whose three spins can't all be opposed. So a non-collinear order, which this search leaves out, may be lower."], "caution": "Some of these results are doubtful; see the notes after them.", "values": {"magnetic_order": "antiferromagnetic", "kind_of_order_is_decided_in_this_method": true, "net_moment_μB_per_formula_unit": 0.0, "site_moments_μB": {"Mo1": [2.14, -2.14], "Mo2": [2.13, -2.13]}, "with_spin_orbit": {"sizes_of_spin_moments_μB": {"Mo": 2.13}}, "without_it_on_the_same_k_points": {"sizes_of_spin_moments_μB": {"Mo": 2.13}}, "list_of_orders": [{"order": "the ground state's order (spins opposed in 2/3 of the Mo1–Mo1 pairs at 7.08 Å, 2/3 of the Mo2–Mo2 pairs at 7.08 Å and 2/3 of the Mo1–Mo2 pairs at 8.45 Å)", "energy_meV_per_magnetic_atom": -2.2}, {"order": "spins opposed in 2/3 of the Mo1–Mo1 pairs at 7.08 Å, 2/3 of the Mo2–Mo2 pairs at 7.08 Å and half of the Mo1–Mo2 pairs at 8.45 Å", "energy_meV_per_magnetic_atom": -2.2}, {"order": "spins opposed in 2/3 of the Mo1–Mo1 pairs at 7.08 Å, 2/3 of the Mo2–Mo2 pairs at 7.08 Å and 1/3 of the Mo1–Mo2 pairs at 8.45 Å", "energy_meV_per_magnetic_atom": -2.2}, {"order": "parallel spins", "energy_meV_per_magnetic_atom": 0}]}, "structure": {"cell": {"a": 7.077, "c": 44.393}, "sites": [["K", "6c", 0, 0, 0.0846], ["Tl", "6c", 0, 0, 0.1875], ["Tl", "6c", 0, 0, 0.354], ["Mo", "3a", 0, 0, 0], ["Mo", "3b", 0, 0, 0.5], ["Cl", "18h", 0.1641, 0.8359, 0.5319], ["Cl", "18h", 0.1648, 0.8352, 0.9679]], "relaxed_in": "r²SCAN+U+rVV10 (U = 2.7 eV on Mo)", "starting_structure": "a calculated one from the Alexandria database"}, "ground_state": {"method": "r²SCAN+U+rVV10", "program": "dft", "energy_above_hull_meV_per_atom": 24}, "notes_on_the_results": {"notes": ["By their coarse meshes of k-points, the list's energies can be several meV off.", "Spins are opposed in 2/3 of the Mo1–Mo1 pairs at 7.08 Å and in 2/3 of the Mo2–Mo2 pairs at 7.08 Å. The spins form alternating (110) layers, 3.5 Å apart. With its spins parallel, the net moment is 3.00 μB per formula unit, which counts the spin outside the spheres too.", "This is the lowest state found from nine collinear starts. The list's distances and energies, per Mo, are from rougher runs with fewer k-points, on the structure relaxed from parallel spins. With the full k-points, and relaxed only where that promised a gain, this state lies 2.2 meV per Mo below parallel spins. Relaxing this order promised next to no gain, so its structure is the one to which the parallel start relaxed. The list leaves out further states, from −1.2 up.", "The gap in r²SCAN+U+rVV10 may be too narrow, but a U on Mo or W can also open a gap in a crystal that is really a metal."]}}